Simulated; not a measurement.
{"formula": "Mg4TiN4", "space_group": "P-1", "property": "point defect", "of": {"defect": "Ti vacancy"}, "method": {"name": "HSE06 supercell at one k-point, with the atoms held where r²SCAN left them after a search in PBEsol, and corrected for its size", "program": "VASP 6.6.1, with our DFT code for the band gap and the permittivities, and pydefect 0.10.1 for the correction"}, "notes": ["Charges from +4 to −4 were calculated, in a supercell of 72 atoms whose images lie 10.2 Å apart. There, at one mean-value k-point, away from Γ, VASP relaxed 79 defect structures with PBEsol, and then, with r²SCAN, the best at each charge that the defect held. A relaxation stops, often at its first step in the second functional, once it is predicted to gain under 4 meV more in the first or 8 meV in the second, and that gain is counted. One that runs out of steps may have up to 50 meV left. The size correction (after Kumagai and Oba) uses a static permittivity of 11.7 to 13.0 by axis.", "At a charge of −2 or above, the vacancy's holes can bond the anions around it in many ways. So further starting structures brought those anions together, or moved one towards the empty site. The most promising new structures, if any, were also relaxed in r²SCAN, and count where it finds them clearly lower. A still lower one isn't ruled out.", "The remaining notes are on the crystal's structure and ground state.", "The gap in r²SCAN is typically 20 to 30% too narrow, by our tests."], "caution": "Some of these results are doubtful; see the notes after them.", "structure": {"cell": {"a": 5.424, "b": 5.443, "c": 8.218, "alpha": 70.68, "beta": 83.59, "gamma": 68.87}, "sites": [["Mg", "2i", 0.2267, 0.3235, 0.2957], ["Mg", "2i", 0.2366, 0.5549, 0.9259], ["Mg", "2i", 0.242, 0.9793, 0.0867], ["Mg", "2i", 0.2548, 0.7401, 0.5028], ["Ti", "2i", 0.2222, 0.1072, 0.7301], ["N", "2i", 0.0063, 0.9148, 0.696], ["N", "2i", 0.01, 0.309, 0.8792], ["N", "2i", 0.3404, 0.3196, 0.5267], ["N", "2i", 0.4929, 0.8088, 0.8915]], "relaxed_in": "r²SCAN", "starting_structure": "a calculated one from the Materials Project"}, "values": {"host_band_gap_eV": 2.78, "stable_charges": null, "transition_levels": [{"charges": "+4/+2", "above_valence_band_eV": 1.01, "below_conduction_band_eV": 1.77}, {"charges": "+2/+1", "above_valence_band_eV": null, "below_conduction_band_eV": null}, {"charges": "+1/-1", "above_valence_band_eV": null, "below_conduction_band_eV": null}, {"charges": "-1/-2", "above_valence_band_eV": null, "below_conduction_band_eV": null}, {"charges": "-2/-3", "above_valence_band_eV": null, "below_conduction_band_eV": null}]}, "ground_state": {"method": "r²SCAN", "program": "our DFT code", "energy_above_hull_meV_per_atom": 34, "magnetic_order": "none"}, "notes_on_the_results": {"notes": ["VASP then ran HSE06 on nine of the defect's structures and on the perfect cell, with the atoms held. Those are the states that were stable in r²SCAN or might become so, and the hybrid hasn't tested any other charge. The valence-band top is the perfect cell's highest level, moved by r²SCAN's step from its k-point to the true top, and the gap of 2.8 eV is HSE06's by our DFT code.", "At a charge of 0 its lowest structure was run only without spin, between two states that have spin. So a lower state there may have been missed, and the level that skips it isn't settled.", "A hybrid can put a charge's structures and spins in another order than r²SCAN does, and tends to favour bonds between anions. So any other one that r²SCAN had relaxed was to be repeated too, if by r²SCAN's differences of energy it would come within 0.2 eV of being stable in HSE06, or within 0.8 eV where it has more such bonds than r²SCAN's choice. That added four runs, at a charge of +2, +1, 0 and −2. For the charge of 0, a state with one more such bond and no unpaired electron lies 0.31 eV below the first one that HSE06 ran, and takes its place. r²SCAN had put it 0.20 eV above its own choice. For the charge of −2, a state with no unpaired electron lies 0.25 eV below the first one that HSE06 ran, and takes its place. r²SCAN had put it about as low as its own choice.", "The level (+4/+2) lies 1.01 eV above the valence-band top and 1.77 eV below the conduction-band bottom. It takes more than one electron at once, but there the charge +3 lies 0.09 eV higher, so near that a negative U isn't shown.", "At a charge of −3, with one unpaired electron and 80% of the atoms' spin on one N, its 4 nearest N (at first 1.89 to 1.96 Å away) move by 0.1 to 0.4 Å outwards. At a charge of −2, one Mg atom nearby moves 2.9 Å, into the empty site, and then has 4 N at 1.92 to 2.12 Å. At a charge of −1, with one unpaired electron and 82% of the atoms' spin on two N, one N atom nearby moves 2.0 Å away from the site, and then has 1 N at 1.66 Å. At a charge of +1, with one unpaired electron and 65% of the atoms' spin on one N, one N atom nearby moves 2.2 Å, into the empty site, and then has 2 N at 1.43 Å. At a charge of +2, one N atom nearby moves 2.2 Å, into the empty site, and then has 2 N at 1.36 Å. At a charge of +4, one N atom nearby moves 2.5 Å, into the empty site, and then has 3 N at 1.37 Å.", "At a charge of 0, HSE06 leaves a force of 1.4 eV/Å, net of any in the perfect cell, on an atom of a localised state that misses being stable by 0.27 eV, so that state might gain up to some tenths of an eV by relaxing.", "At a charge of −2 it has in effect become Mg on Ti's site beside a vacancy of Mg. At a charge of +4 it has in effect become N on Ti's site beside a vacancy of N. No barrier to that change was calculated, so a plain vacancy may persist, with other levels. Only the nearest neighbours are listed, so longer bonds may be left out.", "The study in r²SCAN has these doubts, which the hybrid hasn't tested. With the Fermi level at the conduction-band bottom, Mg on Ti's site and a distant vacancy of Mg together may cost less, so there this vacancy may turn into such a pair.", "The charge −2 is stable by only 0.07 eV, which is within this method's error, so it may not be stable at all. HSE06 often makes so wide a gap too narrow, by a few tenths of an eV or, in the widest, by over 2 eV, so levels may lie further from one edge or both than is given, and one just inside the true gap may be missed.", "Separate calculations, on this crystal or similar ones, suggest that, at a charge of −2, −3 or −4, the vacancy may have a lower structure than this search found. So the values that this is estimated to change most aren't given, and others may be off by some tenths of an eV. The other values and notes are for the structures that were found, which may persist behind a barrier that wasn't calculated."], "on_the_method": {"known_error": "This sort of defect wasn't checked systematically, but donors' levels deeper than 0.1 eV were 0.3 eV from measured ones on average, and anion vacancies' 0.5 eV."}}, "run_times": {"this_property": ["Our DFT code, r²SCAN single point (18 atoms, 60 k-points): 14 s on 4 vCPUs (Intel Xeon 6975P-C).", "Our DFT code, HSE06 single point with band energies (18 atoms, 60 k-points, bands at 1 k-point): 93 s on 16 vCPUs (Intel Xeon).", "Our DFT code, r²SCAN single point with band energies (18 atoms, 120 k-points, bands at 4 k-points): 26 s on 4 vCPUs (Intel Xeon Platinum 8488C).", "Our DFT code, r²SCAN DFPT Γ-point phonons, permittivity and Born charges with their ground state (18 atoms, 75 k-points, further k-points of its own for the field's response): 61 s on 16 vCPUs (AMD EPYC).", "pydefect, finite-size charge corrections, 96 runs: 1 to 5 s each on 4 vCPUs, summing to 3.7 min.", "Its runs, timed or not, include those on the perfect crystal, and the semilocal search for the defect's structures."]}}